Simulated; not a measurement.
{"formula": "MnGa2AsO8", "space_group": "Cmmm", "property": "relaxed structure and formation energy", "method": {"name": "r²SCAN+U (U = 1.7 eV on Mn)", "program": "dft", "known_error": "On oxides and halides with a U in our tests, it missed measured formation enthalpies by 0.03 eV per atom and volumes by 1% on average. Its competing phases and elements may have used any of our builds. Put on one zero, their energies agreed within 0.13 meV per atom in nine of ten, but about one magnetic run in fifty ended in another state."}, "notes": ["A learned potential took the relaxation's first steps, and DFT finished it. No distortion of lower symmetry was looked for, except any that an order of spins or orbitals brings, so the crystal may be unstable against one.", "The hull is built from a list of measured and predicted phases of these elements, in the same method. Most of those were relaxed by a learned potential and then loosely by DFT, which in a few left the potential's cell as it was.", "The energies of the metals with a U, and of O₂, F₂ and Cl₂, each have a shift that is fitted to measured formation enthalpies.", "The states at the Fermi level are averaged over about 0.1 eV.", "A label such as O1 counts that element's sites, in the structure's order.", "Our list of phases has no other structure of this formula, so none was compared.", "r²SCAN+U can choose the wrong magnetic order, or give one to a crystal that really has none."], "caution": "Some of these results are doubtful; see the notes after them.", "values": {"formation_energy_eV_per_atom": -1.693, "energy_above_hull_meV_per_atom": 93, "band_gap_eV": 0.0, "states_at_fermi_level_per_eV_per_atom": 0.37, "unenhanced_sommerfeld_coefficient_mJ_per_K2_per_mol_of_atoms": 0.87, "density_g_per_cm3": 5.7, "volume_Å3_per_atom": 9.65, "magnetic_order": "ferromagnetic", "kind_of_order_is_decided_in_this_method": true, "net_moment_μB_per_formula_unit": 2.34, "dimensions_of_bonding": 3, "is_polar": false, "nearest_neighbours_Å": {"As–O": 1.82, "Mn–O": 1.85, "Ga–O": 1.92}, "neighbours": {"Mn": "6 O (2 at 1.85 and 4 at 1.92 Å) [MnO₆ octahedron, angles 77 to 103°]", "Ga": "6 O (2 at 1.92, 2 at 1.93 and 2 at 2.03 Å) [GaO₆ octahedron, angles 81 to 98°]", "As": "6 O (2 at 1.82 and 4 at 1.84 Å) [AsO₆ octahedron, angles 81 to 99°]", "O1": "1 Mn at 1.85 Å and 2 Ga at 1.92 Å", "O2": "1 As at 1.82 Å and 2 Ga at 1.93 Å", "O3": "1 As at 1.84 Å, 1 Mn at 1.92 Å and 1 Ga at 2.03 Å"}, "shortest_distances_of_other_pairs_Å": {"Ga–Ga": 2.89, "Mn–Ga": 3.42}, "lowest_mixture_of_other_formulas": [{"formula": "GaAsO4", "space_group": "P3_121", "share_of_atoms": 0.5, "formation_energy_eV_per_atom": -1.748, "structure_is_from": "the Materials Project"}, {"formula": "MnO2", "space_group": "P4_2/mnm", "share_of_atoms": 0.25, "formation_energy_eV_per_atom": -1.836, "structure_is_from": "the Materials Project"}, {"formula": "Ga2O3", "space_group": "C2/m", "share_of_atoms": 0.208, "formation_energy_eV_per_atom": -2.176, "structure_is_from": "the Materials Project"}, {"formula": "O2", "share_of_atoms": 0.042}], "energy_above_that_mixture_meV_per_atom": 93}, "structure": {"cell": {"a": 6.196, "b": 6.443, "c": 5.8}, "sites": [["Mn", "2a", 0, 0, 0], ["Ga", "4l", 0, 0.5, 0.2511], ["As", "2d", 0, 0, 0.5], ["O", "4g", 0.2987, 0, 0], ["O", "4h", 0.2936, 0, 0.5], ["O", "8n", 0, 0.1857, 0.2581]], "relaxed_in": "r²SCAN+U (U = 1.7 eV on Mn)", "before_relaxation": {"source": "a calculated one from the Alexandria database", "space_group": "Cmmm", "cell": {"a": 6.294, "b": 6.576, "c": 5.894}, "sites": [["Mn", "2a", 0, 0, 0], ["Ga", "4l", 0, 0.5, 0.25], ["As", "2d", 0, 0, 0.5], ["O", "4g", 0.301, 0, 0], ["O", "4h", 0.2957, 0, 0.5], ["O", "8n", 0, 0.1847, 0.2594]]}}, "notes_on_the_results": {"notes": ["Through its 6 O, Mn shares edges with 2 As, and corners with 8 Ga. Through its 6 O, Ga shares edges with 2 Ga, and corners with 4 Mn and 4 As. Through its 6 O, As shares edges with 2 Mn, and corners with 8 Ga.", "The formation energy is relative to Mn's fitted energy, α-Ga, black As (not its usual form) and O₂'s fitted energy.", "Occupations of the d shells' natural orbitals, out of 1 for each spin, with U = 1.7 eV on Mn: Mn, majority 0.99 × 2, 0.95, 0.50, 0.49 and minority 0.33 × 2, 0.15, 0.14, 0.06.", "The electrons with a U may settle in several states, and this is the lowest that a search found in this cell.", "Its Fermi level lies about 0.6 eV below a gap of about 1.5 eV, with 1 hole between them for every 12 atoms.", "The crystal comes out as a metal with its U, which suits insulators: a U favours moments, and an order of charges or orbitals that would open a gap can be missed."]}, "run_times": {"relaxation_and_ground_state": ["The learned potential PET-OMat, first guess at the structure, which DFT may not use (12 atoms): 9 s on 4 vCPUs (AMD EPYC).", "r²SCAN+U single point, 17 runs (12 atoms): from 8 s (54 k-points, spin-polarised, light settings) to 17 s (256 k-points, spin-polarised, light settings) on 4 vCPUs (AMD EPYC), summing to 3.4 min.", "r²SCAN+U single point, 11 runs (spin-polarised): from 10 s (24 atoms, 128 k-points, light settings) to 39 s (12 atoms, 768 k-points) on 16 vCPUs (AMD EPYC), summing to 2.8 min.", "r²SCAN+U search for the lowest filling of the orbitals, 2 runs (12 atoms, 32 k-points, spin-polarised, light settings): 10 to 11 s each on 4 vCPUs (AMD EPYC).", "r²SCAN+U relaxation (12 atoms, 320 k-points, spin-polarised, 7 steps): 22 s on 16 vCPUs (AMD EPYC).", "r²SCAN+U single point with band energies (12 atoms, 768 k-points, bands at 308 k-points, spin-polarised): 22 s on 16 vCPUs (AMD EPYC).", "Together these used 72 vCPU-minutes."]}}